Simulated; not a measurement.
{"material": "amorphous SiO₂/largely crystalline HfO₂ with an oxide layer of 75% Gd and 25% Ba", "family": "dipole layers between amorphous silica and largely crystalline hafnia", "design": {"dopant": "Ba", "codopant": "Gd", "share": 75}, "added_cations_1e14_per_cm2": {"Ba": 1.81, "Gd": 5.44}, "method": "Learned potentials made this structure. NEP89 quenched the two films, and PET-MAD relaxed them, and then, with every mass set to 25 u, melted the middle of the stack at 5000 K, held it at 3200 K for 4.5 ps, cooled it to 1400 K in 9 ps and then to 100 K, and relaxed it. r²SCAN in VASP at 420 eV (PAW, Γ point, dipole correction) then relaxed it for up to 12 steps, towards 0.12 eV/Å. Atoms tagged 0 stayed where the potentials put them, and those tagged 2 moved as one body. A threshold shift is the vacuum step of a blank, which is the same stack with a layer of HfO₂, less this stack's. The learned potential is poor for open 4f shells, so it melted Y in place of Gd, and only the DFT relaxation tells the two apart. There Gd is trivalent, with its 4f electrons held in the core, so their levels are left out of the gap. Our DFT code has no PAW file of Eu, Gd or Yb with 4f in the core, so VASP calculated these cells. The undoped ones are our DFT code's.", "check_against_measurements": "This method missed its check: for six elements, differences between mean shifts were 0.32 V off, where 0.25 was allowed and predicting no change gives 0.44. That supports a large change's direction, and not its size. The other quantities are unchecked. No measured shift was compared for Ba. Measured with Gd alone, in other stacks: about −0.35 V from a cap of unknown dose, though +0.11 V without the gate's silicon overlayer (Caraveo-Frescas et al., Applied Physics Letters, 2012).", "limits": "There is no silicon channel, gate metal or fixed charge, and the layer was put at the interface by hand. The potentials have no explicit long-range electrostatics. PET-MAD's energies favour large dipoles more than r²SCAN's do, so it probably exaggerates differences between layers. The slab's free faces can set its gap. The melt's height is fixed by an assumed volume for each oxide, which the added thickness mostly repeats.", "note": "This is one small glass. Its step scatters from glass to glass by 0.6 to 1.2 V, depending on the layer, so only the mean of many is a prediction. A state's shares are of its weight inside VASP's PAW spheres, and another division would give other shares.", "zero_of_the_shifts": "The blank only adds HfO₂ to HfO₂, which should shift nothing, yet its vacuum step lies 0.26 ± 0.05 V from that of the stack with no layer, for an unknown cause. So the zero of these shifts is unsure by about that much, and those from the blank were mostly more negative than the measured ones.", "threshold_shift_of_all_cells_V": {"mean": -0.857, "standard_error": 0.074, "cells": 128, "mean_from_the_stack_with_no_layer": -0.592}, "r2SCAN": {"vacuum_step_hafnia_less_silica_eV": -0.654, "slab_gap_eV": 4.225, "highest_filled_state_shares": {"O": 0.94, "Si": 0.0, "Hf": 0.05, "Gd": 0.01, "Ba": 0.0}, "lowest_empty_state_shares": {"O": 0.13, "Si": 0.0, "Hf": 0.79, "Gd": 0.07, "Ba": 0.0}, "threshold_shift_V": -0.774, "largest_force_left_eV_per_angstrom": 0.09, "dopants": {"Ba": {"effective_coordination_number": 6.88, "oxygen_bond_angstrom": 2.85, "share_of_its_oxygens_on_Si": 0.41, "share_of_its_oxygens_on_Hf": 0.76}, "Gd": {"effective_coordination_number": 5.11, "oxygen_bond_angstrom": 2.275, "share_of_its_oxygens_on_Si": 0.54, "share_of_its_oxygens_on_Hf": 0.54}}, "Si_O_Si_bridges": 40, "oxygens_on_one_Si": 16, "O_O_bonds": 0}, "structure_from_the_learned_potentials": {"cell_angstrom": [10.5, 10.5, 29.0], "elements": "O Si Si Si O O O Si O O O Si Si O Si O Si Si Si O Si O O Si O O O Si Si O O O O O Si O O Si O O Si O O O O Si O O Si O O O O Si O Si O O O Si Si O O Si O O O O O O O O O O O O O O O Hf O O O Hf O O O Hf O O Hf O Hf O O O O Hf O O O Hf O O Hf O O Hf Hf Hf O O O Hf O Hf O O O O O Hf Hf Hf Hf O O O Hf Hf O O Hf O O O Hf Hf Hf O Hf O O O Gd O O Gd Ba O Ba Gd Gd O Gd O O O O O O O Gd", "tags": "0011110000011011100100011010011000111010011111001101010011111000110111101221211111121212122121112112222112212112212122121212211112221222112122211111111111111111111", "positions_angstrom": [[3.377, 3.662, 5.777], [4.443, 4.417, 6.76], [6.877, 6.255, 9.012], [2.992, 0.509, 13.706], [2.962, 6.357, 15.265], [1.971, 7.65, 11.6], [4.053, 10.207, 8.225], [3.452, 9.07, 7.222], [10.32, 10.194, 5.59], [0.429, 7.787, 6.873], [9.6, 4.135, 7.088], [4.808, 8.752, 12.31], [4.929, 10.286, 9.625], [0.727, 4.237, 5.133], [1.781, 5.608, 14.402], [5.606, 2.327, 12.606], [0.419, 7.744, 11.163], [1.226, 7.245, 8.222], [0.24, 4.218, 8.207], [2.292, 5.446, 12.846], [5.361, 7.169, 6.705], [0.87, 9.965, 8.045], [9.397, 2.346, 5.099], [9.402, 6.382, 14.773], [4.476, 1.064, 10.474], [4.699, 8.564, 6.318], [8.226, 2.073, 9.817], [9.644, 3.925, 5.501], [10.428, 0.563, 8.72], [10.278, 9.106, 11.765], [9.067, 10.237, 9.079], [4.219, 6.012, 6.638], [7.773, 5.666, 7.732], [6.551, 6.678, 5.713], [4.299, 2.135, 11.665], [5.938, 5.074, 9.685], [10.125, 3.917, 9.678], [0.819, 9.331, 6.545], [3.714, 9.679, 13.02], [2.749, 7.837, 8.06], [1.814, 3.294, 5.979], [7.655, 6.8, 10.309], [3.021, 1.681, 12.544], [4.858, 9.018, 10.679], [6.719, 2.624, 15.043], [3.006, 6.446, 11.783], [6.019, 4.172, 6.368], [0.948, 5.666, 8.318], [7.865, 0.454, 9.91], [6.478, 0.04, 9.208], [9.992, 1.498, 7.467], [9.246, 4.951, 14.05], [1.41, 1.772, 5.569], [4.383, 4.607, 9.769], [2.364, 9.515, 6.094], [7.235, 5.285, 6.223], [4.321, 7.14, 12.518], [4.059, 3.524, 10.896], [0.488, 7.805, 9.549], [9.668, 2.549, 10.41], [5.882, 3.368, 13.867], [4.112, 3.984, 8.285], [5.928, 7.349, 8.233], [10.37, 1.303, 5.885], [9.56, 2.787, 11.986], [0.319, 1.409, 10.056], [1.483, 3.366, 7.577], [6.272, 8.762, 12.985], [8.023, 10.499, 11.434], [6.606, 4.738, 13.247], [3.438, 5.835, 10.338], [8.346, 4.826, 5.106], [2.045, 1.35, 20.204], [3.477, 5.392, 22.083], [10.476, 0.142, 22.08], [8.558, 1.387, 20.127], [6.976, 7.92, 21.893], [0.523, 6.711, 14.616], [5.523, 3.97, 19.743], [3.386, 7.434, 19.677], [5.094, 6.596, 20.303], [1.58, 3.866, 20.062], [4.732, 9.049, 19.559], [10.477, 3.918, 23.469], [1.56, 6.7, 20.317], [8.725, 2.625, 23.84], [9.401, 3.852, 19.409], [1.726, 1.255, 22.363], [3.49, 2.918, 17.757], [5.226, 7.877, 23.848], [3.477, 3.917, 23.466], [8.924, 9.218, 19.309], [5.228, 1.254, 22.363], [1.627, 4.224, 15.178], [3.551, 7.701, 17.667], [6.588, 10.386, 16.769], [3.475, 2.666, 21.879], [8.237, 0.261, 18.172], [4.838, 1.502, 20.162], [1.73, 5.065, 23.9], [3.476, 0.139, 22.077], [8.727, 6.51, 22.38], [1.726, 2.624, 23.834], [1.02, 4.808, 17.587], [2.897, 4.661, 16.841], [8.727, 10.321, 23.897], [10.477, 5.394, 22.087], [5.152, 8.881, 17.437], [10.476, 9.174, 23.476], [3.55, 0.123, 19.541], [0.159, 7.364, 18.161], [5.227, 2.624, 23.835], [10.469, 2.67, 21.882], [8.517, 7.157, 18.072], [5.227, 5.064, 23.898], [0.12, 8.374, 19.895], [10.468, 7.921, 21.894], [8.724, 7.878, 23.855], [3.944, 0.08, 17.594], [6.975, 2.668, 21.88], [8.629, 10.429, 14.223], [8.726, 1.258, 22.366], [7.431, 3.214, 19.673], [5.229, 6.506, 22.376], [6.978, 3.917, 23.468], [1.954, 9.183, 19.569], [6.542, 7.558, 18.174], [9.896, 6.603, 11.714], [7.486, 9.174, 15.178], [3.477, 9.173, 23.472], [6.979, 5.393, 22.085], [1.728, 10.32, 23.894], [0.369, 5.283, 19.353], [5.226, 10.32, 23.895], [1.724, 7.878, 23.847], [8.728, 5.066, 23.901], [5.626, 5.67, 18.571], [3.536, 3.337, 19.817], [6.977, 9.172, 23.474], [8.638, 8.879, 16.774], [1.727, 6.507, 22.377], [6.978, 0.14, 22.08], [3.474, 7.918, 21.892], [9.226, 6.618, 20.03], [5.118, 6.121, 14.686], [9.858, 1.144, 17.657], [4.529, 3.937, 14.559], [8.535, 4.882, 12.083], [1.507, 8.779, 16.263], [3.859, 0.895, 14.988], [9.005, 3.445, 16.267], [0.125, 2.094, 19.58], [8.131, 8.332, 11.866], [8.916, 6.179, 16.309], [5.126, 1.783, 16.47], [3.432, 5.317, 18.85], [4.97, 5.287, 16.729], [1.427, 0.16, 13.988], [5.696, 8.118, 15.601], [8.448, 7.546, 14.108], [7.127, 2.128, 18.056], [7.515, 5.084, 18.431], [10.065, 0.504, 12.828]]}, "structure_after_r2SCAN": {"cell_angstrom": [10.5, 10.5, 29.0], "elements": "O Si Si Si O O O Si O O O Si Si O Si O Si Si Si O Si O O Si O O O Si Si O O O O O Si O O Si O O Si O O O O Si O O Si O O O O Si O Si O O O Si Si O O Si O O O O O O O O O O O O O O O Hf O O O Hf O O O Hf O O Hf O Hf O O O O Hf O O O Hf O O Hf O O Hf Hf Hf O O O Hf O Hf O O O O O Hf Hf Hf Hf O O O Hf Hf O O Hf O O O Hf Hf Hf O Hf O O O Gd O O Gd Ba O Ba Gd Gd O Gd O O O O O O O Gd", "tags": "0011110000011011100100011010011000111010011111001101010011111000110111101221211111121212122121112112222112212112212122121212211112221222112122211111111111111111111", "positions_angstrom": [[3.377, 3.662, 5.777], [4.443, 4.417, 6.76], [6.897, 6.268, 9.006], [3.156, 0.511, 13.67], [3.148, 6.313, 15.121], [2.069, 7.706, 11.524], [4.053, 10.207, 8.225], [3.452, 9.07, 7.222], [10.32, 10.194, 5.59], [0.429, 7.787, 6.873], [9.6, 4.135, 7.088], [4.909, 8.766, 12.225], [4.972, 10.343, 9.57], [0.727, 4.237, 5.133], [1.947, 5.579, 14.266], [5.689, 2.351, 12.526], [0.511, 7.81, 11.132], [1.226, 7.245, 8.222], [0.24, 4.218, 8.207], [2.426, 5.444, 12.702], [5.361, 7.169, 6.705], [0.87, 9.965, 8.045], [9.397, 2.346, 5.099], [9.591, 6.368, 14.625], [4.521, 1.122, 10.413], [4.699, 8.564, 6.318], [8.246, 2.108, 9.713], [9.644, 3.925, 5.501], [10.428, 0.563, 8.72], [10.416, 9.208, 11.694], [9.067, 10.231, 9.052], [4.219, 6.012, 6.638], [7.773, 5.666, 7.732], [6.551, 6.678, 5.713], [4.36, 2.172, 11.622], [5.981, 5.068, 9.667], [10.126, 3.931, 9.674], [0.819, 9.331, 6.545], [3.799, 9.672, 12.93], [2.749, 7.837, 8.06], [1.814, 3.294, 5.979], [7.708, 6.8, 10.285], [3.1, 1.688, 12.513], [4.971, 9.073, 10.609], [6.961, 2.62, 14.879], [3.096, 6.489, 11.668], [6.019, 4.172, 6.368], [0.948, 5.666, 8.318], [7.854, 0.5, 9.823], [6.487, 0.124, 9.066], [9.992, 1.498, 7.467], [9.399, 4.942, 13.902], [1.41, 1.772, 5.569], [4.421, 4.623, 9.744], [2.364, 9.515, 6.094], [7.235, 5.285, 6.223], [4.421, 7.16, 12.382], [4.085, 3.577, 10.897], [0.496, 7.836, 9.522], [9.66, 2.551, 10.38], [6.007, 3.356, 13.801], [4.112, 3.984, 8.285], [5.928, 7.349, 8.233], [10.37, 1.303, 5.885], [9.557, 2.799, 11.946], [0.323, 1.414, 10.051], [1.483, 3.366, 7.577], [6.352, 8.726, 12.926], [7.977, 10.565, 11.345], [6.661, 4.758, 13.169], [3.492, 5.887, 10.216], [8.346, 4.826, 5.106], [2.418, 1.352, 19.993], [3.839, 5.366, 21.842], [10.838, 0.115, 21.839], [8.914, 1.353, 19.896], [7.338, 7.893, 21.652], [0.707, 6.698, 14.459], [5.849, 3.926, 19.509], [3.715, 7.385, 19.468], [5.423, 6.547, 20.08], [1.928, 3.878, 19.881], [5.059, 8.996, 19.39], [10.839, 3.892, 23.227], [1.895, 6.674, 20.093], [9.087, 2.598, 23.599], [9.72, 3.844, 19.234], [2.088, 1.229, 22.121], [3.771, 2.883, 17.597], [5.587, 7.851, 23.607], [3.839, 3.89, 23.224], [9.288, 9.193, 19.108], [5.59, 1.228, 22.121], [1.807, 4.174, 14.998], [3.877, 7.676, 17.478], [6.894, 10.344, 16.657], [3.837, 2.639, 21.638], [8.567, 0.247, 18.01], [5.223, 1.442, 19.954], [2.092, 5.038, 23.658], [3.838, 0.112, 21.836], [9.088, 6.484, 22.139], [2.088, 2.598, 23.592], [1.348, 4.686, 17.427], [3.204, 4.575, 16.613], [9.089, 10.295, 23.655], [10.839, 5.368, 21.846], [5.453, 8.872, 17.326], [10.837, 9.148, 23.234], [3.89, 0.086, 19.407], [0.475, 7.289, 17.973], [5.588, 2.597, 23.593], [10.831, 2.643, 21.64], [8.822, 7.147, 17.92], [5.589, 5.037, 23.657], [0.468, 8.338, 19.686], [10.829, 7.895, 21.652], [9.086, 7.852, 23.614], [4.257, 0.044, 17.468], [7.337, 2.641, 21.639], [8.786, 10.328, 14.002], [9.088, 1.231, 22.124], [7.757, 3.197, 19.477], [5.59, 6.48, 22.135], [7.34, 3.89, 23.227], [2.283, 9.154, 19.362], [6.861, 7.516, 17.984], [9.99, 6.683, 11.681], [7.725, 9.132, 15.1], [3.838, 9.146, 23.23], [7.34, 5.366, 21.844], [2.09, 10.293, 23.652], [0.689, 5.259, 19.163], [5.587, 10.293, 23.653], [2.086, 7.852, 23.606], [9.09, 5.039, 23.659], [5.954, 5.636, 18.366], [3.858, 3.346, 19.621], [7.338, 9.146, 23.233], [8.966, 8.849, 16.604], [2.088, 6.481, 22.135], [7.339, 0.113, 21.839], [3.836, 7.891, 21.65], [9.561, 6.602, 19.848], [5.34, 6.18, 14.531], [10.158, 1.092, 17.399], [4.665, 3.853, 14.583], [8.583, 4.942, 11.952], [1.78, 8.754, 16.135], [4.113, 0.861, 14.887], [9.269, 3.458, 16.136], [0.494, 2.086, 19.297], [8.233, 8.43, 11.804], [9.175, 6.161, 16.174], [5.418, 1.768, 16.377], [3.764, 5.29, 18.624], [5.258, 5.29, 16.544], [1.602, 0.171, 14.022], [5.956, 8.116, 15.487], [8.584, 7.505, 14.0], [7.485, 2.11, 17.861], [7.839, 5.049, 18.249], [10.296, 0.594, 12.786]]}, "run_times": ["melt and quench of 2 cells with the learned potential PET-MAD, 64 runs (163 atoms): 2,073 to 5,103 s each on 4 vCPUs (AMD EPYC, Intel Xeon).", "r²SCAN relaxation in VASP, 128 runs (163 atoms): 1,079 to 4,768 s each on 16 vCPUs (AMD EPYC, Intel Xeon).", "HSE06 single point in VASP, 4 runs (163 atoms): 1,829 to 2,457 s each on 16 vCPUs (AMD EPYC, Intel Xeon)."]}